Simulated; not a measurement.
{"formula": "Ba2Ag2SbP", "space_group": "P-6m2", "property": "Seebeck coefficient against doping and temperature", "of": {"carriers": "holes"}, "method": {"name": "Boltzmann equation at a constant relaxation time, on HSE06's bands with spin–orbit coupling, as our own script fitted them to its levels and r²SCAN's", "program": "The DFT code and BoltzTraP2 26.3.1", "known_error": "In our tests on five undoped semimetals at 300 K, it had the wrong sign in two, and missed the measured coefficients by 8 to 79 μV/K, while it gave another, Fe₂VAl, a false gap of about 1 eV. In later tests with the DFT code on ScAs and WSi₂, whose bands overlap by over 1 eV, it had the right signs, and missed their small coefficients by up to 7 μV/K. In our tests on 16 doped crystals with gaps under 1 eV in r²SCAN, it missed 66 measured coefficients by 20 μV/K in the median, and nine in ten by under 70. Our checks add no k-points between the lines that a note describes, so a value can occasionally be off by several times what they show, above all where many bands cross near an edge, as in a supercell."}, "notes": ["The undoped values hang on the gap, and the coefficient above all on the assumption that electrons and holes have the same relaxation time. At 300 K they hold only for a perfect crystal, since a real one's defects can outnumber so few carriers.", "Each mass is that of one parabolic band with as many holes and the same conductivity or Seebeck coefficient. Those are of the holes alone, and count the undoped crystal's own among them.", "The values without an axis are for grains of all orientations side by side.", "While one sign of carrier conducts, the coefficient depends on how the relaxation time changes with energy, and not on its length. The second set of values has scattering in proportion to the density of states, which in doped crystals missed measurements by more, nearly always falling short, and sometimes had the wrong sign.", "Doping only moves the Fermi level in the static crystal's bands, which is crude at 10²¹ per cm³. Phonon drag and polarons are left out, and whether the crystal can be so doped or so heated isn't calculated.", "The remaining notes are on the crystal's structure and ground state.", "The ground state's two gaps alone don't show whether spin–orbit coupling has inverted the bands.", "With spin–orbit coupling a gap in r²SCAN+rVV10 is usually too narrow, unless the bands are inverted, so it needn't be nearer the real one than the gap without."], "caution": "Some of these results are doubtful; see the notes after them.", "structure": {"cell": {"a": 4.683, "c": 9.009}, "sites": [["Ba", "2g", 0, 0, 0.2375], ["Ag", "1c", "1/3", "2/3", 0], ["Ag", "1f", "2/3", "1/3", 0.5], ["Sb", "1d", "1/3", "2/3", 0.5], ["P", "1e", "2/3", "1/3", 0]], "relaxed_in": "r²SCAN+rVV10", "starting_structure": "a calculated one from the Open Quantum Materials Database"}, "values": {"net_doping_per_cm3": [1e+18, 1e+19, 1e+20, 1e+21], "seebeck_coefficient_microvolt_per_K": {"300 K": [279, 117, 48, null], "600 K": [255, 206, 95, null], "900 K": [82, 196, 136, null]}, "seebeck_coefficient_with_scattering_by_density_of_states_microvolt_per_K": {"300 K": [218, 60, 4, null], "600 K": [278, 126, 20, null], "900 K": [206, 163, 47, null]}, "seebeck_coefficient_by_axis_microvolt_per_K": {"a": {"300 K": [279, 117, 50, null], "600 K": [260, 207, 96, null], "900 K": [90, 200, 138, null]}, "c": {"300 K": [282, 116, 16, null], "600 K": [171, 185, 45, null], "900 K": [-43, 113, 70, null]}}, "conductivity_over_relaxation_time_1e18_per_ohm_m_s": {"300 K": [0.19, 1.6, 9.6, null], "600 K": [0.22, 1.3, 9.3, null], "900 K": [0.93, 1.5, 8.8, null]}, "conductivity_over_relaxation_time_by_axis_1e18_per_ohm_m_s": {"a": {"300 K": [0.26, 2.3, 14, null], "600 K": [0.31, 1.9, 13, null], "900 K": [1.3, 2.1, 13, null]}, "c": {"300 K": [0.03, 0.26, 1.1, null], "600 K": [0.037, 0.21, 1.0, null], "900 K": [0.15, 0.21, 0.86, null]}}, "undoped_seebeck_coefficient_microvolt_per_K": {"300 K": 226, "600 K": 89, "900 K": 57}, "undoped_seebeck_coefficient_with_scattering_by_density_of_states_microvolt_per_K": {"300 K": 628, "600 K": 314, "900 K": 210}, "undoped_seebeck_coefficient_by_axis_microvolt_per_K": {"a": {"300 K": 247, "600 K": 100, "900 K": 64}, "c": {"300 K": -51, "600 K": -60, "900 K": -71}}, "undoped_conductivity_over_relaxation_time_1e18_per_ohm_m_s": {"300 K": 0.0013, "600 K": 0.14, "900 K": 0.9}, "undoped_conductivity_over_relaxation_time_by_axis_1e18_per_ohm_m_s": {"a": {"300 K": 0.0018, "600 K": 0.2, "900 K": 1.3}, "c": {"300 K": 0.00026, "600 K": 0.028, "900 K": 0.15}}, "undoped_carriers_of_each_sign_per_cm3": {"300 K": 4700000000000000.0, "600 K": 6.8e+17, "900 K": 5.4e+18}, "fermi_level_below_the_valence_band_top_eV": {"300 K": [-0.01, 0.07, 0.26, null], "600 K": [-0.09, 0.03, 0.24, null], "900 K": [-0.08, -0.01, 0.21, null]}, "conductivity_mass_in_electron_masses": {"300 K": [0.15, 0.18, 0.29, null], "600 K": [0.19, 0.21, 0.3, null], "900 K": [0.24, 0.25, 0.32, null]}, "seebeck_mass_in_electron_masses": {"300 K": [0.19, 0.2, 0.35, null], "600 K": [0.22, 0.24, 0.36, null], "900 K": [0.28, 0.29, 0.39, null]}, "highest_power_factor_over_relaxation_time_1e10_W_per_m_K2_s": {"300 K": 2.5, "600 K": 9.2, "900 K": 19}, "doping_at_that_power_factor_per_cm3": {"300 K": 4e+20, "600 K": 4e+20, "900 K": 3e+20}, "seebeck_coefficient_at_that_power_factor_microvolt_per_K": {"300 K": 28, "600 K": 60, "900 K": 91}, "with_a_coefficient_of_at_least_100_microvolt_per_K": {"highest_power_factor_over_relaxation_time_1e10_W_per_m_K2_s": {"300 K": 2.2, "600 K": 8.1, "900 K": 18}, "doping_at_that_power_factor_per_cm3": {"300 K": 7e+18, "600 K": 8e+19, "900 K": 2e+20}, "seebeck_coefficient_at_that_power_factor_microvolt_per_K": {"300 K": 136, "600 K": 100, "900 K": 100}}, "gap_of_these_bands_eV": 0.38}, "ground_state": {"method": "r²SCAN+rVV10", "program": "dft", "energy_above_hull_meV_per_atom": 33, "magnetic_order": "none"}, "notes_on_the_results": {"notes": ["The bands are r²SCAN's, corrected by a fit to HSE06's own levels at 47 k-points. Near the edges the fit misses a point that is left out of it by about 1 meV, on average.", "The bands have a gap of 0.38 eV, against a gap of 0.12 eV in r²SCAN with spin–orbit coupling.", "Within 0.3 eV of their top, the valence bands have maxima at Γ (one valley) and at Γ (one valley, 0.27 eV lower).", "The sums count the calculated bands' states within 1.2 eV of the band edges, with BoltzTraP2's limit on the Fermi function's argument (fd._FD_XMAX) set to 60. For the second set, our script finds the mean squared velocity at each energy in bins of 0.005 meV, on up to eight randomly shifted k-meshes.", "BoltzTraP2 interpolated the bands from 307 k-points that symmetry leaves distinct, and misses further points near the edges by about 1 meV. The crystal's lattice planes lie up to 9.0 Å apart, so each k-point near a band edge was put on a line of 16 across the zone, at right angles to those planes. As a check, the sums were repeated with lines of half as many, and with a Fourier series that is smoother from one line to the next, each time with other random shifts. That changes the given tables of Seebeck coefficients and conductivities by 2% or less, with a coefficient's size taken as at least 86 μV/K and at most 500.", "The undoped crystal's own electrons and holes change the coefficient by 10 μV/K or more up to 10¹⁸ per cm³ at 600 K and up to 10¹⁹ at 900 K, and the second set's often at heavier doping and lower temperature too. Those values hang on the gap, and on giving electrons and holes the same relaxation time.", "A null Seebeck coefficient at one doping is where the Fermi level would lie over 0.5 eV beyond the gap, which wasn't calculated.", "The highest power factor is sought among the dopings of 10¹⁷ to 10²¹ per cm³ that give the coefficient the carriers' own sign, and leave the Fermi level within 0.5 eV of the gap. At 300 K it is still rising at one of those limits. At 300, 600 and 900 K its coefficient is under 100 μV/K in size, so the carriers' own conduction of heat would leave a poor thermoelectric.", "The remaining notes are on the crystal's structure and ground state.", "In r²SCAN+rVV10, a gap as narrow as this crystal's is often half the real one, or less."]}, "run_times": {"this_property": ["r²SCAN single point, 2 runs (6 atoms): 7 s (75 k-points) and 12 s (256 k-points) on 4 vCPUs (AMD EPYC).", "r²SCAN single point with band energies, 2 runs (6 atoms, 196 k-points): 12 s (bands at 8 k-points) and 20 s (bands at 76 k-points) on 4 vCPUs (AMD EPYC).", "r²SCAN+SOC single point with band energies, 3 runs (6 atoms, 144 k-points): from 22 s (bands at 30 k-points) to 31 s (bands at 72 k-points) on 16 vCPUs (Intel Xeon), summing to 79 s.", "r²SCAN+SOC single point with band energies, 3 runs (6 atoms, 144 k-points): from 42 s (bands at 12 k-points) to 44 s (bands at 8 k-points) on 4 vCPUs (Intel Xeon), summing to 2.1 min.", "Gaussian-process model of a hybrid's correction to the bands, 3 runs: 1 s each on 4 vCPUs (Intel Xeon), summing to 3 s.", "HSE06+SOC single point with band energies, 2 runs (6 atoms, 32 k-points, light settings): 80 s (bands at 17 k-points) and 2.0 min (bands at 22 k-points) on 16 vCPUs (AMD EPYC).", "r²SCAN+SOC single point with band energies (6 atoms, 144 k-points, bands at 159 k-points): 96 s on 16 vCPUs (Intel Xeon).", "BoltzTraP2, band interpolation and Boltzmann transport, 3 runs (6 atoms, 8 bands): from 13 s to 23 s (both of those: 307 irreducible k-points) on 4 vCPUs (AMD EPYC), summing to 56 s.", "BoltzTraP2, band interpolation and search for valleys (6 atoms, 8 bands, 154 irreducible k-points): 11 s on 4 vCPUs (AMD EPYC).", "Together these used 1.9 vCPU-hours."]}}